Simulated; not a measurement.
{"formula": "Lu3NiRh2", "space_group": "P4/mmm", "property": "optical response and colour of a metal", "method": {"name": "r²SCAN", "program": "dft", "known_error": "In our tests on 21 metals, its reflectance near 633 nm missed the measured one by 4 percentage points in the median, but by 19 to 28 in copper, TiN and AuAl₂, and in an earlier test by 38 in VN."}, "notes": ["The spectrum is that of independent particles, without local fields or spin–orbit coupling. The free electrons' damping isn't calculated, but taken as 0.1 eV. The transitions between bands are smeared by 0.1 eV, and their lifetimes, which would smooth peaks and dips, are left out.", "A reflectance is a flat surface's at normal incidence, and the colour is that of its mirror reflection in daylight. They and ε are means over polarisations. The film is free-standing and has that mean ε, and the sunlight is AM1.5G. The sphere is far smaller than the wavelength, and a value for a range is a mean over photon energy. The dip is the lowest clear local minimum from 390 to 750 nm, and its place is only rough.", "The lowest plasmon is taken as the first energy at which ε₁ rises through zero with an ε₂ under 2, or under 5 if that zero is sharp. The strongest peak of energy loss can lie far higher. Over 8 eV ε₁ often grazes zero, so the plasmon can be many eV wide, and another zero could have counted. Its energy hasn't been tested against measurement."], "structure": {"cell": {"a": 3.297, "c": 10.06}, "sites": [["Lu", "1a", 0, 0, 0], ["Lu", "2g", 0, 0, 0.337], ["Ni", "1d", 0.5, 0.5, 0.5], ["Rh", "2h", 0.5, 0.5, 0.1691]], "relaxed_in": "r²SCAN", "starting_structure": "a calculated one from the Alexandria database"}, "values": {"unscreened_plasma_energy_of_free_electrons_eV": 5.01, "least_unscreened_plasma_energy_over_polarisations_eV": 4.47, "polarisation_of_plasmon_and_onset": "along c", "lowest_plasmon_eV": 11.63, "interband_onset_eV": null, "reflectance_percent": {"450 nm": 29, "550 nm": 47, "633 nm": 57, "650 nm": 58}, "permittivity_at_633_nm": {"ε1": -5.5, "ε2": 9.6}, "dip_in_reflectance": {"wavelength_nm": 450, "reflectance_percent": 29}, "interband_ε2": {"0.5 eV": 79, "0.75 eV": 48, "1 eV": 25, "1.25 eV": 18, "1.5 eV": 12, "2 eV": 9.0, "3 eV": 7.4, "5 eV": 9.9}, "plasmonic_quality_−ε1/ε2_at_633_nm": 0.57, "colour_CIELAB": {"L*": 74, "a*": 5, "b*": 21, "C*": 21}, "sunlight_absorbed_by_an_opaque_piece_percent": 39, "daylight_through_a_10_nm_film_percent": 48, "width_of_hyperbolic_range_eV": 0.0, "absorption_of_a_small_sphere_in_water_um2_per_um3": {"400 to 700 nm": 26, "700 to 1350 nm": 6.2}, "mean_interband_ε2_from_800_to_2500_nm": 33}, "ground_state": {"method": "r²SCAN", "program": "dft", "energy_above_hull_meV_per_atom": 20, "magnetic_order": "none"}, "notes_on_the_results": {"notes": ["The free electrons' plasma energy is 5.01 eV (4.5 across c and 5.9 along c). The plasmon is given for light polarised along c, where the crystal conducts best. That polarisation's ε₁ first rises through zero at 2.51 eV, but with an ε₂ of 6.1 that is too damped to count as a plasmon. The lowest zero that is sharp, or has little loss, is the plasmon at 11.63 eV.", "Up to 8 eV, the mean ε₂ of the transitions between bands has local peaks of 11 at 4.7 eV and 9.4 at 6.3 eV. For light polarised along c, the ε₂ of the transitions between bands is already over 1 at 0.3 eV, the lowest energy that is looked at, so no onset is given. A clear window, in which it stays under 1 just above the plasmon, is looked for only where the plasmon lies under 5 eV.", "Between 0.5 and 5 eV, a small sphere of it in water absorbs with its most prominent peak at 2.33 eV, where its cross-section for each volume is 35 μm² per μm³ and ε is −1.9 + 6.5i for the polarisation that absorbs most. By 5 eV that cross-section has risen further, to 50. The sphere's plasmon needs ε₁ near −3.5 and a small ε₂.", "From 4.82 eV to 5.08 eV, ε₁ is negative for one polarisation and positive for another, and that is the widest of several such stretches. But to count as hyperbolic it has to be larger in size than ε₂ in both, and no such range is 0.05 eV wide. Within that stretch it comes nearest at 4.91 eV, where ε is −0.72 + 10i across c and 0.67 + 11i along c."]}, "run_times": {"this_property": ["r²SCAN single point with independent-particle optics (6 atoms, 588 k-points, 147-point k-mesh for the optics, 128 bands, k·p interpolation between the k-points): 90 s on 4 vCPUs (Intel Xeon)."]}}